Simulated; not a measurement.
{"formula": "K6OI2Cl2", "space_group": "C2/m", "property": "effective masses", "method": {"name": "r²SCAN+rVV10 without spin–orbit coupling or phonons, as the bare bands' conductivity masses, averaged over each edge's carriers at 300 K", "program": "The DFT code and BoltzTraP2 26.3.1", "known_error": "We have no test on bands as narrow as its holes', whose masses depend strongly on the functional, and whose real carriers often hop as small polarons, while in our tests the electrons' masses of 12 semiconductors were 8% off HSE06's."}, "notes": ["A carrier's mass is the harmonic mean over directions.", "The distance to the next band is the least at one k-point, among the states within 0.1 eV of the edge.", "A density-of-states mass gives the effective density of states at 300 K, and can lie under the conductivity mass where a band isn't parabolic.", "Values are capped at 50 mₑ. A heavier mass is only rough, and the interpolation's noise can make it far too light.", "Coordinates of k are in the reciprocal axes of the conventional cell.", "The remaining notes are on the crystal's structure and ground state.", "The gap in r²SCAN+rVV10 is typically 20 to 30% too narrow, by our tests."], "structure": {"cell": {"a": 7.857, "b": 12.912, "c": 8.231, "beta": 109.09}, "sites": [["K", "4i", 0.2069, 0, 0.8091], ["K", "8j", 0.2064, 0.1485, 0.1884], ["O", "2a", 0, 0, 0], ["I", "4h", 0, 0.1825, 0.5], ["Cl", "4g", 0, 0.3405, 0]], "relaxed_in": "r²SCAN+rVV10", "starting_structure": "a calculated one from the Alexandria database"}, "values": {"electron_mass_mₑ": 0.52, "electron_masses_by_direction_mₑ": {"along b": 0.46, "at 4° from a": 0.53, "at 4° from the normal to the ab plane": 0.61}, "electron_density_of_states_mass_mₑ": 0.51, "effective_density_of_conduction_states_at_300_K_per_cm3": 9.2e+18, "conduction_bottom_at": "Γ", "distance_to_the_next_conduction_band_eV": 1.68, "hole_mass_mₑ": "over 50", "hole_masses_by_direction_mₑ": {"normal to the ab plane": "over 50", "along b": "over 50", "along a": "over 50"}, "hole_density_of_states_mass_mₑ": 33, "effective_density_of_valence_states_at_300_K_per_cm3": 4.8e+21, "valence_top_at": "zone-boundary point k = (0, 1, 0)", "distance_to_the_next_valence_band_eV": 0.02}, "ground_state": {"method": "r²SCAN+rVV10", "program": "dft", "energy_above_hull_meV_per_atom": 63, "magnetic_order": "none"}, "notes_on_the_results": {"notes": ["The valence band comes within 0.02 eV of its top at Γ too.", "Holes, whose edge lies at the zone-boundary point k = (0, 1, 0): 270 mₑ normal to the ab plane, 330 along b and 510 along a, with a harmonic mean of 350. Their band comes within 0.02 eV of that edge at Γ, where the gap counts as direct. Their density-of-states mass, with all bands and valleys, is 33.1 mₑ. At the edge's own wavevector, the next band lies 0.06 eV lower. Among the states within 0.1 eV of the edge, that vertical distance falls to about 0.02 eV."]}, "run_times": {"this_property": ["r²SCAN+rVV10 single point with band energies, 5 runs (11 atoms, 3×3×3 k-mesh): from 8 s (bands at 52 k-points) to 24 s (bands at 320 k-points) on 16 vCPUs (Intel Xeon), summing to 80 s.", "BoltzTraP2, band interpolation and Boltzmann transport (11 atoms, 4 bands, 246 irreducible k-points): 3 s on 4 vCPUs (AMD EPYC).", "Together these used 22 vCPU-minutes."]}}